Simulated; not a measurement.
{"formula": "Ag3AsS4", "space_group": "P-43n", "property": "elastic stiffness", "method": {"name": "r²SCAN, from the stresses under small strains with the atoms relaxed, at 0 K", "program": "dft", "known_error": "In our tests of r²SCAN on semiconductors and insulators without moments, the bulk modulus was typically 6% from the measured one (167 crystals), and the shear modulus 4%, mostly too high (57)."}, "notes": ["The remaining notes are on the crystal's structure and ground state.", "r²SCAN puts Cu's and Ag's filled d levels too high, so such a compound's gap is typically 0.6 to 1.1 eV too narrow, and can close."], "caution": "Some of these results are doubtful; see the notes after them.", "structure": {"cell": {"a": 7.022}, "sites": [["Ag", "6c", 0.25, 0.5, 0], ["As", "2a", 0, 0, 0], ["S", "8e", 0.18, 0.18, 0.18]], "relaxed_in": "r²SCAN", "starting_structure": "a calculated one from the Open Quantum Materials Database"}, "values": {"bulk_modulus_GPa": null, "shear_modulus_GPa": null, "young_modulus_GPa": null, "poisson_ratio": null, "elastically_stable": null, "elastic_constants_GPa": null, "density_g_per_cm3": 5.05}, "ground_state": {"method": "r²SCAN", "program": "dft", "energy_above_hull_meV_per_atom": 34, "magnetic_order": "none"}, "notes_on_the_results": {"notes": ["A strain of about 1% moves atoms by up to 0.17 Å, too far for the stresses to be taken as linear in it, so there are no reliable elastic constants. The crystal is very soft along that motion, or unstable. Atoms of the site Ag move furthest, one of them roughly along a, under the strain ε₂ = +1%, ε₅ = −1.5%.", "A linear fit to the stresses all the same gives, in GPa, C₁₁ = 37.0, C₁₂ = 65.3, C₄₄ = 14.4 (atoms relaxed under strains of about 1%). By those the crystal would be mechanically unstable, but such a fit can't show that it is. These numbers may be far off, and don't count as results.", "The remaining notes are on the crystal's structure and ground state.", "The crystal lies 34 meV per atom above another structure of this formula, a measured one (COD 1509825) in space group Pmn2_1."]}, "run_times": {"this_property": ["r²SCAN relaxation in a fixed cell for the elastic constants, 2 runs (16 atoms, 256 k-points): 97 s (7 steps) and 98 s (6 steps) on 16 vCPUs (AMD EPYC)."]}}